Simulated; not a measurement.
{"material": "amorphous Al₂O₃", "defect": "Zr in place of Al", "method": "These results are calculated by density functional theory, in the hybrid HSE06 unless a key names another functional. The film is modelled by 6 periodic cells, with no surface, which were chosen from 8 for a low energy and a wide gap. First the learned potential PET-MAD-S 1.6 quenched them from the melt at about 60 K/ps, with springs to keep hot anions from pairing. r²SCAN then aged each by keeping whichever of over 100 local disturbances lowered it, and r²SCAN+rVV10 relaxed it to zero stress. Plain r²SCAN then relaxed its atoms once more. Each site is a random Al atom of a cell. The film only relaxes about the defect, and isn't melted or annealed with it, so an impurity that was there during growth may be bonded otherwise. Our plane-wave PAW DFT code relaxed each charge at fixed volume and spin, first in r²SCAN (500 eV) from distorted starts and from the neighbouring charges' structures, and then in HSE06 (450 eV) from the best of those, at the k-point (¼, ¼, ¼), with Γ too for the band edges. Spin–orbit coupling and zero-point motion are left out. Charged cells have Kumagai and Oba's correction, and vertical levels that of Gake et al., both in our own code, with the film's dielectric constants from perturbation theory in r²SCAN, at Γ in one to three of its cells.", "known_error": "In our tests, mostly on vacancies, H and main-group guests in oxides and nitrides, a site's thermodynamic level in HSE06 moved by 0.05 eV in VASP at the same structures (root mean square), by 0.2 in a cell four times as large, and by 0.2 with 60% more starts, which moved a mean of six sites by 0.1. Most hardly moved, and a few by 1 eV or more. Those starts moved HSE06's vertical levels by 0.4 eV, and formation energies in both HSE06 and r²SCAN by 0.2, apart from two sites in Si₃N₄. Where we compared them, HSE06's gaps of such cells lay from about 1.5 eV under measured ones (SiO₂ and AlN) to about 1 over (Nb₂O₅), so whether a level near an edge is in a real film's gap isn't settled.", "check_against_measurements": "In HSE06, eleven vertical levels in amorphous oxides were 0.9 eV from measured absorption, photoemission and detrapping energies (root mean square), which misses our bar of 0.6, though an absorption also has the attraction that these leave out. The error in a change was 1.2 eV, against 2.1 for predicting none. HSE06's thermodynamic levels in two silicate glasses failed against redox potentials in melts: under 80% of pairs were in order, and changes were worse than predicting none. A melt compensates each charge and these cells don't, and the errors follow the defect's charge, by about 1 eV for each unit.", "definitions": "A level is the Fermi level at which two relaxed charges are equal in energy, whatever barrier lies between them. A vertical level keeps the atoms of its first charge, and has no attraction between electron and hole. Each method's edges are its own highest filled and lowest empty levels of the same cell with nothing added. They can be tail states, and they and the film's own traps can lie on the miscoordinated atoms that a fast quench leaves. U is the level at which a charge gains an electron less that at which it loses one. It is given only at sites where every carrier is on or beside the defect, and the spin on the Zr changes in both steps with no bond between anions made or broken, so its mean needn't be the difference of the mean levels. A carrier counts as spread if under about half of it lies in a sphere of 15 atoms' volume. So small a cell can't hold a shallow, hydrogen-like state. A state with no unpaired electron is spin-restricted. Each method has its own state of each charge, which is the lowest that it found, except that one with a spread carrier has to be 0.7 eV lower to count, and one with a carrier trapped elsewhere 0.5 eV. Charges that weren't tried can be lower, as the film itself can trap further carriers. A bond is any contact within 0.45 Å of the covalent radii's sum that no third atom bridges at over 80°. Formation energies have the Fermi level at the method's own valence edge, and exchange atoms with ω-Zr and fcc Al. They leave out what the glass itself gained, where undoing the defect shows a gain. If the Zr held all the change, its formal valence would be the charge plus 3. An atom's spin or share is that in its Voronoi cell.", "charges_tried": ["+1", "0", "−1"], "site": "3 of 6", "place_angstrom": [0.95, 1.42, 2.79], "bonds_of_the_Al_that_was_there_in_r2scan": "O at 1.73, O at 1.75, O at 1.77, O at 1.80 Å", "the_host_cells_atoms_by_number_of_bonds_in_r2scan": {"Al": {"4": 24, "5": 19, "6": 1}, "O": {"2": 4, "3": 59, "4": 3}}, "structure_before_relaxing_made_from_the_r2scan_host": {"lattice_angstrom": [[10.36, -0.039, 0.271], [-0.034, 10.699, -0.003], [0.277, 0.0, 10.578]], "positions_angstrom": {"Al1": [6.64, 3.49, 2.89], "Al2": [4.87, 0.6, 7.61], "Al3": [2.27, 4.06, 1.76], "Al4": [3.29, 3.56, 9.6], "Al5": [0.26, 8.84, 6.88], "Al6": [3.86, 2.22, 3.16], "Al7": [3.17, 7.87, 3.93], "Al8": [5.97, -0.2, 2.23], "Al9": [10.06, 8.43, 10.14], "Al10": [8.07, 2.17, 9.55], "Al11": [4.71, -0.04, 4.65], "Al12": [8.14, 10.13, 8.16], "Al13": [0.46, 6.26, 5.13], "Al14": [3.46, 5.35, 4.43], "Al15": [5.37, 5.02, 0.51], "Al16": [1.55, 4.8, 7.58], "Al17": [7.13, 4.72, 5.48], "Al18": [10.1, 0.79, 10.67], "Al19": [1.89, 7.46, 0.78], "Al20": [8.29, 7.27, 4.02], "Al21": [7.85, 9.95, 4.78], "Al22": [5.95, 6.98, 3.01], "Al23": [2.87, 0.37, 9.79], "Al24": [0.23, 5.87, 2.11], "Al25": [1.54, 1.74, 7.71], "Al26": [4.91, 2.13, 0.48], "Al27": [2.73, 7.64, 8.69], "Al28": [7.89, 6.03, 0.9], "Al29": [6.01, 8.45, 6.64], "Al30": [8.56, 1.35, 2.71], "Al31": [9.77, 3.57, 4.16], "Al32": [2.48, 9.98, 6.29], "Al33": [5.62, 10.11, 9.77], "Al34": [4.57, 7.96, 0.97], "Al35": [2.71, 10.08, 2.18], "Al36": [9.54, 3.67, 7.27], "Al37": [4.51, 5.61, 7.4], "Al38": [10.14, 9.27, 2.44], "Al39": [4.81, 3.06, 5.75], "Al40": [7.15, 7.49, 9.43], "Al41": [9.93, 0.85, 5.75], "Al42": [10.46, 4.06, 10.46], "Al43": [6.22, 3.58, 8.28], "O44": [9.73, 6.1, 3.99], "O45": [8.01, 3.18, 8.09], "O46": [0.76, 10.31, 5.93], "O47": [9.71, 9.16, 8.56], "O48": [5.12, 10.07, 6.33], "O49": [7.03, 6.0, 4.34], "O50": [5.39, 2.39, 2.24], "O51": [5.5, 8.72, 2.36], "O52": [8.98, 8.91, 3.73], "O53": [2.1, 6.56, 4.51], "O54": [1.24, 0.91, 9.28], "O55": [1.8, 3.81, 10.6], "O56": [6.08, 3.57, 4.6], "O57": [1.96, 5.85, 1.54], "O58": [8.75, 4.0, 5.64], "O59": [3.99, 3.88, 0.65], "O60": [2.33, 10.07, 0.54], "O61": [8.89, 0.64, 4.27], "O62": [9.52, 5.29, 1.0], "O63": [4.83, 7.33, 7.3], "O64": [8.72, 0.54, 9.47], "O65": [9.81, 9.76, 0.74], "O66": [3.24, 9.4, 4.8], "O67": [7.5, 0.5, 1.72], "O68": [6.82, 5.84, 10.0], "O69": [4.52, 6.76, 4.11], "O70": [0.61, 4.18, 2.72], "O71": [6.48, 0.24, 8.48], "O72": [6.27, 4.9, 6.99], "O73": [6.35, -0.06, 4.04], "O74": [3.4, 4.04, 3.31], "O75": [10.36, 2.04, 7.15], "O76": [5.26, 6.37, 12.15], "O77": [8.5, 10.51, 6.46], "O78": [2.94, 0.8, 7.09], "O79": [3.82, 1.87, 9.85], "O80": [7.62, 7.09, 2.31], "O81": [2.41, 2.12, 2.14], "O82": [4.13, 1.72, 4.85], "O83": [1.13, 10.33, 2.92], "O84": [2.72, 6.01, 7.96], "O85": [10.08, 7.45, 6.29], "O86": [6.79, 4.61, 1.56], "O87": [3.88, 4.59, 5.97], "O88": [6.04, 8.53, 10.32], "O89": [5.19, 0.34, 0.63], "O90": [4.09, 0.24, 2.92], "O91": [7.08, 8.35, 5.21], "O92": [0.41, 2.14, 4.32], "O93": [2.04, 8.68, 7.39], "O94": [2.98, 8.29, 2.2], "O95": [10.09, 1.34, 1.84], "O96": [8.33, 3.04, 3.17], "O97": [6.45, 2.78, 9.97], "O98": [4.09, 10.17, 8.88], "O99": [7.21, 8.49, 7.98], "O100": [10.36, 4.52, 8.72], "O101": [8.67, 7.4, 10.3], "O102": [3.35, 7.56, -0.3], "O103": [0.7, 4.76, 6.04], "O104": [5.34, 2.32, 7.24], "O105": [2.33, 3.29, 8.04], "O106": [1.25, 7.65, 9.76], "O107": [4.68, 4.48, 8.83], "O108": [9.48, 2.62, 10.47], "O109": [10.73, 7.66, 2.03], "Zr110": [0.95, 1.42, 2.79]}}, "gap_in_hse06_ev": 5.53, "gap_in_r2scan_ev": 4.41, "levels": [{"charges": "+1/0", "above_valence_edge_in_hse06_ev": 4.51, "below_conduction_edge_in_hse06_ev": 1.02, "above_valence_edge_in_r2scan_ev": 3.59}, {"charges": "0/−1", "above_valence_edge_in_hse06_ev": 5.41, "below_conduction_edge_in_hse06_ev": 0.12, "above_valence_edge_in_r2scan_ev": 4.55}], "vertical_levels": [{"from_charge": "+1", "to_charge": "0", "above_valence_edge_in_hse06_ev": 5.83, "below_conduction_edge_in_hse06_ev": -0.31, "notes_on_hse06": ["Here it lies within the conduction band."]}, {"from_charge": "0", "to_charge": "+1", "above_valence_edge_in_hse06_ev": 3.08, "below_conduction_edge_in_hse06_ev": 2.44}, {"from_charge": "−1", "to_charge": "0", "above_valence_edge_in_hse06_ev": 3.97, "below_conduction_edge_in_hse06_ev": 1.55}], "u_by_charge_in_hse06_ev": {"0": 0.9}, "states_in_hse06": [{"charge": "+1", "unpaired_electrons": 0, "lowest_of_the_charges_tried_at_fermi_levels": "below 4.51 eV", "formation_energy_in_r2scan_ev": -1.78, "correction_included_in_hse06_ev": 0.43, "bonds_of_the_added_Zr": "O at 1.90, O at 1.97, O at 1.98, O at 2.07, O at 2.34, O at 2.57 Å", "unpaired_electrons_tried_in_either_method": [0], "starts": {"HSE06": 1, "r²SCAN": 7}, "largest_force_ev_per_angstrom": 0.014, "relaxed_positions_of_atoms_that_moved_over_0.15_angstrom": {"Al31": [9.67, 3.83, 4.24], "Al41": [9.87, 0.93, 5.88], "O44": [9.77, 5.85, 3.99], "O58": [8.68, 4.11, 5.75], "O61": [9.08, 0.61, 4.21], "O70": [0.62, 3.95, 2.65], "O75": [10.3, 2.04, 7.3], "O81": [2.59, 2.11, 2.06], "O85": [10.06, 7.54, 6.11], "O92": [0.24, 2.4, 4.61], "Zr110": [0.86, 1.64, 2.9]}}, {"charge": "0", "unpaired_electrons": 1, "carriers": "on or beside the defect", "lowest_of_the_charges_tried_at_fermi_levels": "above 4.51 eV and below 5.41 eV", "formation_energy_in_r2scan_ev": 1.81, "bonds_of_the_added_Zr": "O at 1.99, O at 2.00, O at 2.08, O at 2.14, O at 2.43, O at 2.57 Å", "atoms_with_most_spin": [{"atom": "Zr110", "spin": 0.57}], "unpaired_electrons_tried_in_either_method": [1], "starts": {"HSE06": 1, "r²SCAN": 9}, "largest_force_ev_per_angstrom": 0.027, "relaxed_positions_of_atoms_that_moved_over_0.15_angstrom": {"Al31": [9.68, 3.78, 4.24], "Al41": [9.86, 0.94, 5.9], "O44": [9.75, 5.88, 4.0], "O58": [8.68, 4.11, 5.74], "O61": [9.09, 0.63, 4.23], "O70": [0.63, 3.98, 2.69], "O75": [10.29, 2.03, 7.35], "O81": [2.59, 2.18, 1.91], "O83": [1.09, 10.16, 2.91], "O85": [10.08, 7.56, 6.1], "O92": [0.24, 2.42, 4.7], "Zr110": [0.94, 1.59, 3.03]}}, {"charge": "−1", "unpaired_electrons": 0, "carriers": "on or beside the defect", "lowest_of_the_charges_tried_at_fermi_levels": "above 5.41 eV", "formation_energy_in_r2scan_ev": 6.36, "correction_included_in_hse06_ev": 0.02, "bonds_of_the_added_Zr": "O at 2.00, O at 2.04, O at 2.13, O at 2.17, O at 2.45, O at 2.62 Å", "other_minima": [{"uncorrected_energy_over_this_in_hse06_ev": 0.12, "unpaired_electrons": 0}, {"uncorrected_energy_over_this_in_hse06_ev": 0.33, "unpaired_electrons": 2, "carriers": "some trapped elsewhere in the film"}], "unpaired_electrons_tried_in_either_method": [0, 2], "starts": {"HSE06": 3, "r²SCAN": 12}, "largest_force_ev_per_angstrom": 0.026, "relaxed_positions_of_atoms_that_moved_over_0.15_angstrom": {"Al3": [2.39, 4.05, 1.66], "Al6": [3.71, 2.01, 3.17], "Al31": [9.65, 3.76, 4.21], "Al35": [2.67, 10.13, 2.34], "Al41": [9.87, 0.95, 5.89], "O44": [9.74, 5.91, 3.99], "O55": [1.81, 3.92, 10.5], "O58": [8.68, 4.12, 5.73], "O61": [9.1, 0.61, 4.23], "O70": [0.59, 4.0, 2.67], "O75": [10.29, 2.03, 7.35], "O81": [2.57, 2.24, 1.74], "O82": [4.32, 1.65, 4.85], "O83": [1.02, 10.14, 2.93], "O85": [10.1, 7.56, 6.13], "O90": [4.26, 0.12, 2.9], "O92": [0.23, 2.43, 4.69], "O95": [10.1, 1.24, 1.72], "Zr110": [0.99, 1.61, 3.03]}}]}